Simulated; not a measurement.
{"formula": "Hf4CuAu", "space_group": "P4/mmm", "property": "electric field gradients and quadrupole couplings", "method": {"name": "r²SCAN", "program": "dft", "known_error": "These runs use's own PAW data, which differ from the ground state's."}, "notes": ["The gradients are for atoms at rest. Vzz is the tensor's principal value of largest size. A coupling is the size of eQVzz/h, for the isotope's tabulated quadrupole moment Q (Stone, IAEA, INDC(NDS)-0833, 2021). A site's number counts its element's sites in the structure's order.", "Spin–orbit coupling is left out, which can move the gradients at and beside Hf and Au. In our tests it moved some heavy elements' by next to nothing, and Bi's in Bi₂Se₃ by over half."], "caution": "Some of these results are doubtful; see the notes after them.", "values": {"sites": {"Hf1": {"Vzz_1e21_V_per_m2": 2.29, "asymmetry": 0.0, "isotope": "177Hf", "quadrupole_coupling_size_MHz": 186, "highest_NQR_line_MHz": 39.9}, "Hf2": {"Vzz_1e21_V_per_m2": null}, "Cu": {"Vzz_1e21_V_per_m2": -5.0, "asymmetry": 0.0, "isotope": "63Cu", "quadrupole_coupling_size_MHz": 26.6, "highest_NQR_line_MHz": 13.3}, "Au": {"Vzz_1e21_V_per_m2": -21.1, "asymmetry": 0.0, "Vzz_axis": "along c", "isotope": "197Au", "quadrupole_coupling_size_MHz": 278, "highest_NQR_line_MHz": 139}}}, "structure": {"cell": {"a": 3.194, "c": 11.427}, "sites": [["Hf", "2g", 0, 0, 0.3322], ["Hf", "2h", 0.5, 0.5, 0.1505], ["Cu", "1a", 0, 0, 0], ["Au", "1d", 0.5, 0.5, 0.5]], "relaxed_in": "r²SCAN", "starting_structure": "a calculated one from the Alexandria database"}, "ground_state": {"method": "r²SCAN", "program": "dft", "energy_above_hull_meV_per_atom": 2, "magnetic_order": "none"}, "notes_on_the_results": {"notes": ["In 10²¹ V/m², Vzz comes out as −0.06 (asymmetry 0.00) at Hf2. That isn't given as a value, since it changes much with the k-points.", "By Löwdin's projections in the DFT code, Au's d orbitals hold 9.55 electrons, and dxy + dx²−y² − (dxz + dyz)/2 − dz² is +0.01, with z along the axis of Vzz. These counts move charge from anions to cations, so they compare only between sites with like neighbours, and to about 0.03 electron. A positive imbalance makes Vzz more positive, but uneven p orbitals, which aren't counted, often outweigh it.", "The gradient at Au is less sure than the known error says. Those of linear gold(I) were 11 to 38% too small, and those of square-planar gold(III) up to 1.9 mm/s off, most of all where the measured one is near zero.", "At Hf1 and Cu, a coarser mesh of k-points may change the gradient by up to a quarter, or by 0.04 × 10²¹ V/m² where it is small."]}, "run_times": {"this_property": ["r²SCAN single point with electric field gradients (6 atoms, 3,240 k-points): 2.4 min on 4 vCPUs (Intel Xeon).", "r²SCAN single point with electric field gradients on a coarser k-mesh as a check (6 atoms, 1,568 k-points): 32 s on 4 vCPUs (Intel Xeon).", "r²SCAN single point (6 atoms, 726 k-points): 28 s on 4 vCPUs (AMD EPYC).", "Together these used 13 vCPU-minutes."]}}